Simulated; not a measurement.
{"film": "amorphous InGaZnO₄ of low density (5.24 g/cm³)", "defect": "one added H", "series": "Added H atoms in amorphous InGaZnO₄ of low density (5.24 g/cm³), from site to site", "method": "Plane-wave PAW DFT in our DFT code, at the one k-point (¼, ¼, ¼) and at the film's own fixed lattice. r²SCAN found the structures, with the middle of a smooth cutoff at 330 eV in the searches and then at 540 eV. HSE06, DD-PBE0 and HISS are single points at those structures, at 510 eV. DD-PBE0 has 1/ε∞ = 0.307 of exact exchange, by the film's calculated ε∞, and HISS is a double range-separated hybrid. An even number of electrons was relaxed without spin, and then tested for a lower magnetic state in r²SCAN, but in the hybrids only at saddles with a narrow gap. \"HSE06, relaxed\" is no single point, but has each structure converged again in HSE06. At each charge DFT relaxed starting structures about the site, and for a full shell that stayed there a learned potential proposed more. The lowest form at the site was taken, which needn't be the lowest in the cell. Where hops were searched, it then settled, step by step, into any lower minimum that it reaches with its electrons kept, either over less than 0.2 eV or, if that minimum is no hop away, by a way no higher than its lowest hop. Values are for the settled form unless they say otherwise. H was searched throughout one sphere, of radius 3.5 Å about an O, so its forms lie at different places. At +1 it's a hydroxyl. At −1 it was searched as H⁻ on metal, and separately as a hydroxyl beside two electrons that metals trap within 4.2 Å of the H, and a level takes the lower of those in each method unless it says otherwise. That second search mostly began by drawing two metals together as the O between them made way. It had no learned potential, hops or settling, so how fast its form arises is unknown, and charge 0 wasn't started from it. A formation energy has the Fermi level at the conduction edge, counts O from ½O₂ and H from ½H₂ at rest, and has Kumagai and Oba's correction for a charge's images. A level (q/q′) is the Fermi level at which those charges tie. Levels are counted from the same method's conduction edge in the perfect cell, with its atoms at rest, so a negative one is in the gap and a positive one in the band. That edge is at Γ, from a 2×2×2 mesh. Electrons that spread over more than a quarter of the atoms are the band's, and give no value. Atoms' shares and charges, lengths and harmonic wavenumbers are r²SCAN's. A free energy adds the ideal gas and three modes for each atom that comes or goes, and no other change in the film's vibrations or edges. To see whether the glass itself had relaxed, each full shell's form was undone, with any missing O put back in the best of up to 25 holes. A form one hop away wasn't, and may include such a gain. It's the end of one of the lowest few hops, and others may end lower. In, Ga and Zn count as bonded to O within 2.65, 2.35 and 2.5 Å, and to H within 2.45, 2.2 and 2.25. A bond to O is broken or made if it passes that by 0.15 Å on both sides. Coordinates are in Å from the O, the vacant site, the H or the middle of two H.", "film's_making": "The film is modelled by 8 cubic, periodic and stoichiometric cells of 168 atoms, with no surface and no hydrogen of their own. A learned potential cooled each from a melt, at 10 K/ps from 1,900 to 700 K, in a swollen box that it then released, which left it less dense, with wider voids. r²SCAN relaxed the cells to zero pressure, though a cube keeps a shear stress of about 1 GPa, and aged them: it put a vacancy (neutral, and +2) or a proton at each O, or a hydride beside each metal atom, relaxed, undid that and relaxed again, and kept any form that was over 0.04 eV lower with no O–O or metal–metal bond. A wider search can still find lower ones. A sputtered or ALD film isn't made so, and its structure may differ.", "known_errors": "At 34 sites r²SCAN's search was repeated with twice the effort and another seed. Of their 60 forms, 49 kept their energy within 0.05 eV. Seven came out lower, by up to 0.4 eV (about 30% of r²SCAN's gap), and four higher, by up to 0.75. Forms in five compositions were relaxed again in cells eight times as large, in r²SCAN at the lower cutoff and with no new search. Some bare vacancies then gave their electrons to the band, and fell by 0.4 to 1.5 eV (30% of r²SCAN's gap or more), so the small cell can hold forms that a film wouldn't. They were all three neutral ones whose filled level lay within 0.3 eV of the conduction edge, three of 13 from there to 0.7, and seven of nine at +1 within 0.6, but none of 13 deeper forms. With electrons kept at the defect, 39 levels moved by 0.05 eV (root mean square; 4% of that gap), and 81 formation energies by 0.06, but 20 others, in which more than five atoms move over 0.5 Å, by 0.18 (15%). At the same structures, 16 r²SCAN levels differed in VASP by 0.04 eV, and 40 formation energies by 0.07 (root mean squares; 3 and 5% of the gap). From each method's conduction edge, 29 levels lay on average 0.57 eV higher in r²SCAN than in the RPA with G₀W₀'s edge, and 0.40 higher in HSE06 (19 and 14% of G₀W₀'s gap). DD-PBE0's and HISS's differed from the RPA's by 2 and 5% of it (root mean squares), though their gaps are 17% wider. Those tests were made before the hydroxyl was searched at −1. With about twice the starts its energy stayed within 0.05 eV at 17 of 24 sites, fell at six, by up to 0.3 eV (about 25% of r²SCAN's gap), and rose at one, by 0.4. A site then also starts from the whole cell's other minima, which lowered about one in eight, by a median of 0.3 eV and up to 1.2. Others may be missed by as much. In cells eight times as large, 20 forms with two electrons trapped beside one H were relaxed again too. Five of the nine whose filled level lay over r²SCAN's conduction edge or within 0.3 eV of it gave them to the band, but none of 11 deeper ones. With their electrons kept, their levels moved by 0.05 eV (root mean square; 3% of r²SCAN's gap). With the hydroxyl, 13 r²SCAN levels differed in VASP by 0.02 eV (2% of the gap), and 11 lay on average 0.57 eV over the RPA's, HSE06's 0.36 over, DD-PBE0's 0.04 under and HISS's 0.06 over (19, 12, 1 and 2% of G₀W₀'s gap). The correction for images puts its whole charge at the H, which by a model of two point charges lowers its level by about 0.02 eV.", "lab_check": "We found no measured thermodynamic level or formation energy of this defect in an amorphous film, so those and their trends with composition are unchecked. r²SCAN and HSE06 make H a shallow donor in crystalline ZnO, In₂O₃ and β-Ga₂O₃, as H or muonium is observed to be, while DD-PBE0 and HISS put its (+1/−1) level 0.3 eV under β-Ga₂O₃'s conduction edge. In dense amorphous InGaZnO₄ each method makes the lowest H⁺ stabler than the lowest H⁻ up to the conduction edge, in all eight cells, and in HSE06 no neutral atom was stable at any of 58 sites, as measured carriers and muons imply. A hydroxyl beside two trapped electrons, which was searched after that check, is stabler than the cell's lowest H⁺ at the edge in one of them in DD-PBE0 and HISS, and in none in r²SCAN or HSE06. With no bar set, H⁻'s filled level there (at the 50 or so sites where it stood out from the valence band) was on average 27% shallower in HSE06 than a measured state that grows with H but may be OH's, and 3 to 6% deeper in HISS and DD-PBE0. Five of hydrogen's harmonic wavenumbers in crystalline ZnO and In₂O₃ were 5.3% from measured ones in r²SCAN (root mean square, with the stretches' anharmonicity taken out), which just misses our bar of 5%. HSE06's gap of amorphous InGaZnO₄ is 21% under measured ones, and DD-PBE0's and HISS's are 8 to 9% over.", "cell": {"atoms": "In24 Ga24 Zn24 O96", "side_Å": 13.47, "film's_density_g/cm³": 5.24}, "site": "cell 3, site 156, an O that was chosen at random, apart from its cell's others", "cell's_gap_eV": {"r²SCAN": 1.25, "HSE06": 2.36, "DD-PBE0": 3.6, "HISS": 3.22, "HSE06, relaxed": 2.39}, "calculated_static_permittivity_in_the_correction": 10.0, "charges": [{"charge": "+1", "starting_structures": "52, of which 11 went to another place or bonding", "hydrogen_is": "a hydroxyl", "hydrogen": [{"nearest_O_Å": 0.966, "next_O_Å": 2.47, "between_those_O_Å": 2.82, "nearest_O's_metals": "Ga at 1.88 Å (4 O), In at 2.15 Å (5 O)", "Bader_charge_e": 0.61}], "from_the_chosen_site_Å": 2.96, "film's_change": {"furthest_move": "O by 0.93 Å", "move_over_0.5_Å": "2 O and 1 Zn", "bonds_broken": "2 In–O and 1 Zn–O", "bonds_made": "1 Zn–O"}, "atoms_within_3.5_Å_xyz": "H 0.00 0.00 0.00; O -0.20 -0.91 0.24; Ga 0.58 -1.37 1.89; O -1.51 0.32 -1.93; In -1.46 -1.63 -1.34; O 2.34 -0.95 1.57; O -0.35 -0.36 3.07; O -1.33 2.83 -0.22; Zn -2.55 1.64 -1.04; Zn 2.98 -1.70 -0.13; O 0.13 -2.93 -1.91", "H's_wavenumbers_cm⁻¹": [3753, 988, 580], "formation_energy_eV": {"r²SCAN": -0.71, "HSE06": -0.47, "DD-PBE0": 0.07, "HISS": -0.1}, "of_which_the_images'_correction_in_r²SCAN_eV": 0.13, "a_lower_form_one_hop_away": {"hop": "the proton moves to another O", "barrier_in_r²SCAN_eV": 0.73, "formation_energy_eV": {"r²SCAN": -1.06, "HSE06": -1.0, "DD-PBE0": -0.54, "HISS": -0.83, "HSE06, relaxed": -0.94}}, "to_add_for_a_free_energy_eV": {"for its H, against 0.05 bar of H₂": {"100 °C": 0.44}}}, {"charge": "0", "searched_without": "any start from the hydroxyl beside trapped electrons, which with one electron may be a form too, and the lowest", "starting_structures": "2, of which 1 trapped their charge elsewhere in the film and 1 gave electrons to the conduction band", "no_form": "r²SCAN found none here, and the hybrids weren't tried."}, {"charge": "−1", "searched_as": "H⁻ on metal", "starting_structures": "45, of which 11 went to another place or bonding and 2 gave electrons to the conduction band", "hydrogen_is": "H on metal", "hydrogen": [{"nearest_O_Å": 2.597, "its_metals": "Zn at 1.79 Å (3 O), In at 1.86 Å (5 O)", "Bader_charge_e": -0.46}], "from_the_chosen_site_Å": 3.42, "film's_change": {"furthest_move": "O by 1.04 Å", "move_over_0.5_Å": "5 O, 1 In and 1 Zn", "bonds_broken": "2 In–O and 1 Zn–O", "bonds_made": "1 In–O and 1 Zn–O"}, "atoms_within_3.5_Å_xyz": "H 0.00 0.00 0.00; Zn 0.25 1.34 -1.16; In -1.45 -1.07 0.48; O -0.21 -2.50 -0.67; O -0.16 1.75 1.98; O 1.28 0.28 -2.36; O -1.61 1.78 -1.37; In 1.41 -1.67 -1.74; Ga 0.40 0.20 2.80; O -0.61 -1.30 2.52; O -2.67 0.60 1.18; O 1.37 2.68 -0.36; In -1.86 2.38 0.60; O 2.19 -0.27 2.48; O -2.63 -1.40 -1.48; O 2.92 -1.78 -0.31", "H's_wavenumbers_cm⁻¹": [1457, 805, 740], "highest_filled_Kohn–Sham_level_with_over_8%_on_H,_where_near_or_over_the_valence_edge_eV": {"r²SCAN": -1.2, "HSE06": -2.05, "DD-PBE0": -3.27, "HISS": -2.87, "HSE06, relaxed": -2.11}, "formation_energy_eV": {"r²SCAN": 0.93, "HSE06": 0.71, "DD-PBE0": 0.2, "HISS": 0.45, "HSE06, relaxed": 0.68}, "of_which_the_images'_correction_in_r²SCAN_eV": 0.1, "a_lower_form_one_hop_away": {"hop": "H moves among the metals", "barrier_in_r²SCAN_eV": 1.22, "formation_energy_eV": {"r²SCAN": 0.4, "HSE06": 0.19, "DD-PBE0": -0.28, "HISS": -0.03, "HSE06, relaxed": 0.15}}}, {"charge": "−1", "searched_as": "a hydroxyl beside two trapped electrons", "starting_structures": "91, of which 20 went to another place or bonding, 25 gave electrons to the conduction band and 3 trapped their charge elsewhere in the film", "hydrogen_is": "a hydroxyl", "hydrogen": [{"nearest_O_Å": 0.984, "next_O_Å": 1.81, "between_those_O_Å": 2.79, "nearest_O's_metals": "Ga at 1.85 Å (4 O), Zn at 2.04 Å (3 O)", "Bader_charge_e": 0.62}], "trapped_electrons": {"of_the_highest_filled_level": "In with 3 O has 23% (and gains 0.74 e), Zn with 3 O has 18% (and gains 0.35 e)", "closest_of_those_metals": "In–Zn at 2.80 Å, against 3.51 in the perfect film"}, "from_the_chosen_site_Å": 1.15, "film's_change": {"furthest_move": "O by 2.39 Å", "move_over_0.5_Å": "1 O and 1 Ga", "bonds_broken": "1 Ga–O and 1 Zn–O", "bonds_made": "1 Ga–O and 1 Zn–O"}, "atoms_within_3.5_Å_xyz": "H 0.00 0.00 0.00; O 0.93 0.31 0.12; O -1.76 -0.34 -0.25; Ga 1.96 -0.67 -1.06; Zn 1.27 1.19 1.93; Ga -2.26 1.40 0.30; Ga -2.14 -2.04 0.39; O -1.34 2.54 -0.82; O 1.62 -2.47 -0.72; O 1.68 -0.91 -2.86", "H's_wavenumbers_cm⁻¹": [3358, 1208, 722], "trapped_electrons'_Kohn–Sham_level_eV": {"r²SCAN": -0.66, "HSE06": -1.3, "DD-PBE0": -2.39, "HISS": -1.8, "HSE06, relaxed": -1.42}, "formation_energy_eV": {"r²SCAN": 0.34, "HSE06": 0.04, "DD-PBE0": -0.44, "HISS": -0.14, "HSE06, relaxed": 0.0}, "of_which_the_images'_correction_in_r²SCAN_eV": 0.09, "to_add_for_a_free_energy_eV": {"for its H, against 0.05 bar of H₂": {"100 °C": 0.44}}, "relaxed_at_+1,_in_r²SCAN_at_the_lower_cutoff": {"over_the_form_given_at_+1_eV": 0.22, "film's_furthest_atom_from_its_first_place_Å": 1.03}}], "level_(+1/−1)_from_the_conduction_edge_eV": {"r²SCAN": 0.52, "HSE06": 0.26, "DD-PBE0": -0.25, "HISS": -0.02}, "that_level_with_each_form_at_−1_eV": {"searched as H⁻ on metal": {"r²SCAN": 0.82, "HSE06": 0.59, "DD-PBE0": 0.07, "HISS": 0.27}, "searched as a hydroxyl beside two trapped electrons": {"r²SCAN": 0.52, "HSE06": 0.26, "DD-PBE0": -0.25, "HISS": -0.02}}, "that_level_with_the_lower_forms_one_hop_away_eV": {"r²SCAN": 0.7, "HSE06": 0.52, "DD-PBE0": 0.05, "HISS": 0.35, "HSE06, relaxed": 0.47}, "stable_charge_at_the_conduction_edge,_before_any_hop": {"r²SCAN": "+1", "HSE06": "+1", "DD-PBE0": "−1", "HISS": "−1"}, "those_methods_agree_on_it": false, "repeats": [{"method": "r²SCAN in VASP 6.6.1, with its usual PAW potentials (In_d, Ga_d, Zn, O and H), at 600 eV and at the same k-point and structures. Where a filled level lies within 0.5 eV of the conduction edge, the lower of a singlet and a triplet is taken. A charged cell's PBEsol start warns of BRMIX, as it begins from neutral atoms. The gases, the alignment, the gap and the edge are VASP's own, the last two from a run at Γ alone.", "cell's_gap_eV": 1.2, "formation_energy_by_charge,_with_the_first_form_at_−1_eV": {"+1": -0.71, "−1": 0.89}, "level_(+1/−1)_with_the_first_form_at_−1,_from_the_conduction_edge_eV": 0.8}], "notes": ["At charge +1, relaxing in HSE06 led to another structure, with a move of 0.6 Å, so that has no value.", "In DD-PBE0 and HISS, the other charge is the stable one after that hop.", "In the second form at −1, a start whose charge was trapped further off, and so doesn't count as this defect's, lay 0.3 eV lower in the search."], "note_on_the_runs": "A run of rough relaxations has up to four, with the time of all and the steps of the longest.", "run_times": ["rough r²SCAN relaxations of a search, in our DFT code, 32 runs (168 to 169 atoms): 69 to 597 s each on 8 vCPUs (AMD EPYC, Intel Xeon).", "relaxations with a learned potential, and not DFT, 2 runs (169 atoms): 6 to 7 s each on one shared H100.", "r²SCAN relaxation and single point, in our DFT code, 6 runs (168 to 169 atoms): 217 to 610 s each on 8 vCPUs (AMD EPYC, Intel Xeon).", "single points in HSE06, DD-PBE0, HISS, with the search for lower states, in our DFT code, 2 runs (169 atoms): 44 to 58 s each on one H100.", "HSE06 relaxation and single point, in our DFT code, 3 runs (168 to 169 atoms): 22 to 32 s each on one H200.", "r²SCAN force constants by finite differences, in our DFT code, 3 runs (169 atoms): 302 to 632 s each on 8 vCPUs (AMD EPYC, Intel Xeon).", "single points in HSE06, DD-PBE0, HISS, with the search for lower states, in our DFT code, 2 runs (168 to 169 atoms): 42 to 60 s each on one H200.", "the molecule H₂ in each method, in our DFT code (2 atoms): 47 s on one H200.", "rough r²SCAN relaxations of a search, in our DFT code, 25 runs (168 to 169 atoms): 278 to 3,598 s each on 4 vCPUs (AMD EPYC, Intel Xeon).", "HSE06 relaxation and single point, in our DFT code (169 atoms): 25 s on one H100.", "single points in r²SCAN, HSE06, DD-PBE0, HISS, with the search for lower states, in our DFT code (168 atoms): 137 s on one H200.", "single points in HSE06, with the search for lower states, in our DFT code (168 atoms): 43 s on one H200."]}